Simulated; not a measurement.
{"film": "amorphous sp²-bonded BN", "gas": "H₂", "method": "Plane-wave PAW DFT in VASP 6.6.1, at Γ, in fixed periodic cells with one neutral molecule or atom of the gas. The learned potential PET-MAD-S 1.6, with D3, proposed the sites and paths, and chose the optimiser's steps. Any structure here was then relaxed on r²SCAN+rVV10's own forces, with a cutoff of 400 eV and VASP's standard PAW datasets for most non-metals. Those settings also gave the vibrations, and leave multiple bonds such as N₂'s about 1% too long. Energies are single points at those structures, with more accurate datasets and a cutoff of 600 eV, in r²SCAN+rVV10, rev-vdW-DF2, PBE0-D3(BJ) and r²SCAN. The last lacks long-range dispersion, and any of them may prefer another site or path than the first's. Spin is assumed to be absent. Energies have no zero-point or thermal term, unless they say so.", "cells": "The film is modelled by 5 periodic cells, with no surface, which were chosen from 12 for a low energy and a wide gap. Each was built from chosen groups, with no dangling bond, by Wooten, Winer and Weaire's bond switching on our own rough springs, at a chosen 2.1 g/cm³, so its chemistry is assumed, and a deposited film has more defects. The learned potential PET-MAD-S 1.6 then relaxed each, with or without a brief anneal, and kept whichever of 20 or more local disturbances lowered it, and r²SCAN+rVV10 relaxed it to zero stress. This case tried 5 of them, with their atoms relaxed again in VASP.", "check_against_measurements": "This case has no verdict of its own. r²SCAN+rVV10's medians, with zero-point energy, were compared with measurements by marks that were set beforehand. For He, Ne, H₂, O₂, Ar and N₂ in plain, melt-quenched amorphous SiO₂ they're 0.07 eV from silica glass's heats of solution on average, and five bind too strongly. That passes the mark of 0.1 eV, but is 64% of their mean size, so it shows little more than that they're small. SiO₂ of ordinary density that was built by bond switching does the same.", "known_errors": "These are in r²SCAN+rVV10, with percentages of the values' mean size. A case's cells scatter by 0.12 eV (33%) on average, as a standard deviation, so a median of five is itself rough. In cells of 22 films, nearly all of light elements, eight k-points, relaxing at the final settings, or single points in a second code (our DFT code) each moved the value by at most 0.006 eV (under 2%) on average, as did eight copies of the cell with one molecule, in the learned potential. A harder search from another seed found a site more than 0.05 eV lower in 1 of 30 cells, by 0.38 eV (57% of that one).", "film_alone": {"atoms_in_a_cell": {"B": 66, "N": 66}, "density_g_per_cm3": 2.12, "median_gap_at_Γ_eV": {"r²SCAN+rVV10": 2.46, "rev-vdW-DF2": 1.95, "PBE0-D3(BJ)": 4.1, "r²SCAN": 2.49}}, "definitions": "A cell's energy of solution is that of moving one molecule or atom from the vacuum to the lowest site found in that cell, and is negative where it binds. The gas has to stay whole, with no new covalent bond, though it may bind to a metal's ion, and H₂O, NH₃, HF and H₂ to any cation. The potential relaxed it from dozens of starts in each cell, and r²SCAN+rVV10 from the lowest few of those. A real film also has rare sites that cells so small lack, which could hold the first of a gas more tightly. The gas's vibrations are harmonic, with the film held. One whose force constant is negative or under 0.05 eV/Å² is listed as soft, and is raised to that wherever it's used. The film's strain energy is that of its atoms as they stand, with the gas taken away, minus the relaxed film's. Two of the film's atoms count as bonded up to 0.33 Å beyond their covalent radii's sum, but not a metal to a metal, Si or Ge, nor two cations that only share an edge. A bond is listed as broken or made only if their distance also changes by more than 0.5 Å.", "cells_with_a_value": 5, "doubts": ["Some of these results are doubtful; see the notes after them."], "free_gas_in_r²SCAN+rVV10": {"bonds_Å": [0.742], "wavenumbers_per_cm": [4400]}, "median_energy_of_solution_eV": {"r²SCAN+rVV10": -0.16, "rev-vdW-DF2": -0.18, "PBE0-D3(BJ)": -0.16, "r²SCAN": -0.05}, "methods_with_dispersion_agree": {"on_the_sign": true, "spread_eV": 0.02, "as_a_percent_of_r²SCAN+rVV10's": 12}, "r²SCAN+rVV10's_median_with_the_gas's_zero-point_energy_eV": -0.11, "by_cell": {"cell 1": {"energy_above_the_free_gas_eV": {"r²SCAN+rVV10": -0.18, "rev-vdW-DF2": -0.2, "PBE0-D3(BJ)": -0.18, "r²SCAN": -0.07}, "r²SCAN+rVV10": {"zero-point_energy_above_the_free_gas's_eV": 0.06, "gas's_wavenumbers_per_cm": ["soft", 140, 190, 240, 290, 4320], "gas's_bonds_Å": [0.748], "nearest_contacts_Å": "H···N 2.99, H···B 3.00, H···N 3.03, H···N 3.10, H···N 3.17, H···B 3.17", "gas's_Bader_charge": -0.01, "from_its_centre_to_the_untouched_film's_nearest_atom_Å": 2.99, "film's_largest_move_Å": "N 0.01", "film's_strain_energy_eV": 0.0, "film's_bonds_changed": "none", "gas's_atoms_from_its_centre_Å": "H -0.01 -0.37 0.02; H 0.01 0.37 -0.02", "film's_atoms_within_4_Å_of_that_centre": "B -2.21 0.32 1.99; N 1.85 0.98 -2.44; N -1.19 0.75 2.93; B 2.80 1.00 -1.37; N -2.76 1.35 1.15; N -0.80 2.81 1.52; N 1.84 -1.57 -2.36; N 0.65 3.31 -0.42; B 2.81 -1.42 -1.29; N -3.36 -0.32 -0.42; B -3.10 -1.39 0.52; N -2.68 -1.08 1.88; B -3.32 1.07 -0.13; N -2.25 -1.74 -2.08; B -2.12 2.61 1.06; N 2.89 -2.22 -0.09; B -0.79 2.18 2.82; B -3.13 -0.65 -1.79; N -0.29 2.50 -2.69; N 3.05 2.10 -0.49; B 2.02 -0.32 -3.17; B -0.51 -0.23 3.74; B 2.12 3.20 -0.26; B 0.91 -2.68 -2.64; N 3.66 -0.20 -1.27; B 1.05 1.98 -3.17; B 0.09 3.79 0.93; B -0.09 3.53 -1.67"}}, "cell 2": {"energy_above_the_free_gas_eV": {"r²SCAN+rVV10": -0.13, "rev-vdW-DF2": -0.13, "PBE0-D3(BJ)": -0.14, "r²SCAN": -0.01}, "r²SCAN+rVV10": {"zero-point_energy_above_the_free_gas's_eV": 0.09, "gas's_wavenumbers_per_cm": [170, 270, 320, 360, 400, 4310], "gas's_bonds_Å": [0.749], "nearest_contacts_Å": "H···N 2.68, H···N 2.71, H···N 2.75, H···B 2.81, H···N 2.82, H···N 2.87", "gas's_Bader_charge": -0.01, "from_its_centre_to_the_untouched_film's_nearest_atom_Å": 2.88, "film's_largest_move_Å": "N 0.05", "film's_strain_energy_eV": 0.0, "film's_bonds_changed": "none", "gas's_atoms_from_its_centre_Å": "H 0.15 -0.33 0.08; H -0.15 0.33 -0.08", "film's_atoms_within_4_Å_of_that_centre": "B 1.65 1.70 1.70; N 0.63 -1.05 -2.66; N -0.56 -2.38 1.65; B -1.81 1.22 2.02; N -1.47 2.32 1.22; N 0.96 2.74 0.90; B -0.05 0.16 -3.06; N 1.33 -2.82 0.01; N -2.83 0.23 1.54; N -1.46 0.24 -2.88; B 2.06 -0.99 -2.36; N 2.88 1.24 1.08; B 3.37 0.03 0.57; B 0.52 -3.19 1.14; B -0.23 -2.24 -2.64; N 1.31 1.11 3.03; B 0.09 0.40 3.46; B -0.82 -1.73 2.92; B 1.48 3.13 -0.46; B -2.74 -1.17 1.89; B -0.31 3.17 1.54; N 3.14 -1.31 1.15; B 1.48 -3.00 -1.38; B -2.28 -0.91 -2.68; B 2.66 -2.49 0.58; N -1.19 1.17 3.41; N -1.77 3.16 -1.18; B -1.76 -3.17 1.24; N 2.79 0.22 -2.61; B -2.15 3.17 0.22; N 0.19 -1.02 3.75; N 0.69 1.26 -3.65; N -2.95 -2.39 1.05; N 2.68 -2.24 -1.91"}}, "cell 3": {"energy_above_the_free_gas_eV": {"r²SCAN+rVV10": -0.16, "rev-vdW-DF2": -0.18, "PBE0-D3(BJ)": -0.16, "r²SCAN": -0.05}, "r²SCAN+rVV10": {"zero-point_energy_above_the_free_gas's_eV": 0.05, "gas's_wavenumbers_per_cm": ["soft", 130, 170, 180, 260, 4330], "gas's_bonds_Å": [0.748], "nearest_contacts_Å": "H···B 2.97, H···B 3.06, H···N 3.12, H···B 3.13, H···N 3.23, H···N 3.26", "gas's_Bader_charge": -0.01, "from_its_centre_to_the_untouched_film's_nearest_atom_Å": 3.05, "film's_largest_move_Å": "N 0.02", "film's_strain_energy_eV": 0.0, "film's_bonds_changed": "none", "gas's_atoms_from_its_centre_Å": "H 0.35 -0.09 0.08; H -0.35 0.09 -0.08", "film's_atoms_within_4_Å_of_that_centre": "B 0.52 -2.90 -0.86; B 0.91 2.16 -2.05; B 0.97 1.69 2.49; N -0.01 -3.16 0.48; N 0.60 2.76 1.59; N 1.46 2.90 -0.88; B -1.09 0.29 3.18; N -0.45 -2.77 -1.94; N -0.47 2.35 -2.43; N -1.06 -1.17 3.03; B 1.63 2.99 0.54; N 1.95 -2.77 -1.00; B -2.12 -1.77 2.24; B 0.87 -3.15 1.60; N -3.11 -0.90 1.68; N 2.39 1.33 2.44; N 0.07 1.10 3.56; N -2.25 1.07 2.83; N 1.79 1.52 -3.05; B -1.40 -3.53 0.65; B -3.29 0.43 2.10; B -2.26 3.20 0.44; B -1.84 -3.11 -1.67"}}, "cell 4": {"energy_above_the_free_gas_eV": {"r²SCAN+rVV10": -0.19, "rev-vdW-DF2": -0.21, "PBE0-D3(BJ)": -0.19, "r²SCAN": -0.08}, "r²SCAN+rVV10": {"zero-point_energy_above_the_free_gas's_eV": 0.05, "gas's_wavenumbers_per_cm": ["soft", "soft", 170, 230, 290, 4310], "gas's_bonds_Å": [0.749], "nearest_contacts_Å": "H···B 2.95, H···B 2.98, H···N 3.09, H···N 3.20, H···N 3.24, H···N 3.28", "gas's_Bader_charge": 0.0, "from_its_centre_to_the_untouched_film's_nearest_atom_Å": 2.99, "film's_largest_move_Å": "N 0.01", "film's_strain_energy_eV": 0.0, "film's_bonds_changed": "none", "gas's_atoms_from_its_centre_Å": "H -0.32 -0.19 0.01; H 0.32 0.19 -0.01", "film's_atoms_within_4_Å_of_that_centre": "B -1.61 1.85 1.71; B -2.52 1.63 -0.85; N -2.58 1.83 0.62; N -1.71 0.82 2.76; B -0.49 0.40 3.36; B 0.35 -2.48 -2.39; N -3.13 0.43 -1.41; N 0.56 2.60 -2.27; N 0.99 -3.14 -1.27; B -0.63 3.10 -1.56; B -2.88 -0.89 -1.94; B 1.84 2.66 -1.57; N -2.87 -2.01 -0.96; N -1.94 2.51 -1.83; N 0.56 1.39 3.37; B -1.84 -2.96 -1.31; N -1.05 -2.56 -2.52; N -0.82 3.01 2.11; N 3.36 -0.41 -1.76; B 3.58 -1.39 -0.67; N 1.88 3.44 -0.36; N 1.18 -1.72 -3.36"}}, "cell 5": {"energy_above_the_free_gas_eV": {"r²SCAN+rVV10": -0.16, "rev-vdW-DF2": -0.15, "PBE0-D3(BJ)": -0.16, "r²SCAN": -0.05}, "r²SCAN+rVV10": {"zero-point_energy_above_the_free_gas's_eV": 0.08, "gas's_wavenumbers_per_cm": [160, 220, 280, 330, 330, 4310], "gas's_bonds_Å": [0.749], "nearest_contacts_Å": "H···B 2.69, H···N 2.71, H···N 2.83, H···B 2.84, H···B 2.95, H···B 3.04", "gas's_Bader_charge": -0.01, "from_its_centre_to_the_untouched_film's_nearest_atom_Å": 2.85, "film's_largest_move_Å": "N 0.03", "film's_strain_energy_eV": 0.0, "film's_bonds_changed": "none", "gas's_atoms_from_its_centre_Å": "H 0.11 0.31 0.17; H -0.11 -0.31 -0.17", "film's_atoms_within_4_Å_of_that_centre": "B 0.33 1.03 -2.64; B 0.95 -1.30 -2.44; N 0.31 -2.43 -1.81; B 3.06 0.21 0.17; N 2.61 0.91 1.36; B -2.03 1.39 -1.86; B 2.21 -1.97 0.90; B -3.06 0.48 0.18; N -2.68 0.17 1.56; N -0.80 1.92 -2.38; N -2.64 1.71 -0.55; N 0.13 -0.34 -3.22; B 2.29 1.92 -1.25; N 1.94 -1.37 2.22; N 3.03 -1.21 0.02; B 0.64 -3.29 -0.64; N 1.62 1.75 -2.52; B -2.70 -1.19 1.98; B 2.56 -0.03 2.50; B 2.48 2.38 1.14; N 3.34 0.97 -1.01; N 2.16 2.92 -0.20; N 2.38 -1.27 -2.45; N 1.75 -3.29 0.37; N -3.69 -0.55 -0.67; B 3.26 -1.55 -1.40; B -2.64 1.22 2.56; B -0.99 -2.64 2.68; N -1.89 -1.59 3.14"}}}, "notes_on_the_results": {"doubts": ["The gas broke up or bonded to the film in 58 of the learned potential's 938 relaxations to a site. Those runs are left out. Many starts force it into tight places, so that share isn't a likelihood. Such a reaction could hold it more tightly, or carry it through in another form."]}, "run_times": ["r²SCAN+rVV10 relaxation and vibrations of the free gas, in VASP (2 atoms): 198 s on 16 vCPUs (AMD EPYC).", "single points in r²SCAN+rVV10, then rev-vdW-DF2, then r²SCAN, then PBE0-D3(BJ), in VASP, 16 runs (2 to 134 atoms): 162 to 1,982 s each on 16 vCPUs (AMD EPYC, Intel Xeon).", "r²SCAN+rVV10 relaxation of the film alone, in VASP, 7 runs (132 atoms): 157 to 402 s each on 16 vCPUs (AMD EPYC, Intel Xeon).", "the search for sites and paths with the learned potential PET-MAD-S 1.6, 5 runs (134 atoms): 2,969 to 5,145 s each on 16 vCPUs (AMD EPYC, Intel Xeon).", "r²SCAN+rVV10 relaxation of the gas at a site, in VASP, 20 runs (134 atoms): 160 to 534 s each on 16 vCPUs (AMD EPYC, Intel Xeon).", "r²SCAN+rVV10 search for the saddle at a top, in VASP, 15 runs (134 atoms): 242 to 1,215 s each on 16 vCPUs (AMD EPYC, Intel Xeon).", "r²SCAN+rVV10 relaxations from both sides of the highest top, in VASP, 5 runs (134 atoms): 770 to 1,163 s each on 16 vCPUs (AMD EPYC, Intel Xeon).", "single points in r²SCAN+rVV10, in VASP, 10 runs (132 atoms): 165 to 264 s each on 16 vCPUs (AMD EPYC, Intel Xeon).", "r²SCAN+rVV10 vibrations of the gas in the held film, in VASP, 10 runs (134 atoms): 392 to 939 s each on 16 vCPUs (AMD EPYC, Intel Xeon)."]}